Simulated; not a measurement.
{"formula": "MnRh2Zn", "space_group": "P4/mmm", "property": "plasma frequency and Fermi velocity", "method": {"name": "r²SCAN", "program": "The DFT code and BoltzTraP2 26.3.1", "known_error": "In our tests on 28 metals, its plasma frequencies missed the measured ones by 13% in the median and were mostly too high, most of all in the magnets Fe and FeSn, at 1.7 and 2.6 times the measured."}, "notes": ["BoltzTraP2 interpolated the bands from 1129 irreducible k-points. The sums over the Fermi surface are at 300 K, without spin–orbit coupling, averaged over magnetic domains. The plasma frequency is Drude's, unscreened. All electrons are taken to have one mean free path λ, which isn't calculated. Correlations that make electrons heavier are left out.", "These are the figures of the magnetic order that is given, and can change much with that order.", "The remaining notes are on the crystal's structure and ground state.", "r²SCAN can give a metal moments that are too large, or that the real one lacks, and can choose the wrong order."], "values": {"plasma_frequency_eV": 3.71, "rms_fermi_velocity_1e5_m_per_s": 3.43, "resistivity_times_mean_free_path_1e-16_ohm_m2": 13.6, "lowest_plasma_frequency_eV": 3.37, "highest_plasma_frequency_eV": 3.87, "resistivity_times_mean_free_path_along_best_axis_1e-16_ohm_m2": 12.8, "resistivity_times_mean_free_path_along_worst_axis_1e-16_ohm_m2": 15.6}, "structure": {"cell": {"a": 3.008, "c": 5.988}, "sites": [["Mn", "1a", 0, 0, 0], ["Rh", "2h", 0.5, 0.5, 0.2521], ["Zn", "1b", 0, 0, 0.5]], "relaxed_in": "r²SCAN", "starting_structure": "a calculated one from the Open Quantum Materials Database"}, "ground_state": {"method": "r²SCAN", "program": "dft", "energy_above_hull_meV_per_atom": 6, "magnetic_order": "antiferromagnetic"}, "notes_on_the_results": {"notes": ["The plasma frequency is 3.87 eV in the ab plane and 3.37 along c, with a root mean square of 3.71. On their own k-mesh, these sums have 0.61 states per eV and atom at the Fermi level.", "The resistivity times λ is 12.8 × 10⁻¹⁶ Ω m² in the ab plane and 15.6 along c, with a harmonic mean of 13.6.", "The remaining notes are on the crystal's structure and ground state.", "The crystal lies 6 meV per atom above another structure of this formula, one from the Materials Project in space group Fm-3m."]}, "run_times": {"this_property": ["r²SCAN single point with band energies, 10 runs (16 atoms, 384 k-points, spin-polarised): from 36 s (bands at 376 k-points) to 2.2 min (bands at 320 k-points) on 16 vCPUs, summing to 12 min.", "BoltzTraP2, band interpolation and Boltzmann transport, 4 runs (16 atoms): from 5 s (20 bands, 64 irreducible k-points) to 18 s (24 bands, 1,129 irreducible k-points) on 4 vCPUs (AMD EPYC), summing to 38 s.", "Together these used 3.2 vCPU-hours."]}}